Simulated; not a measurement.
{"reaction": "GaEt3(py) → GaEt3 + pyridine", "what": "Loss of py from triethyl(pyridine)gallium as a neutral molecule, in the gas", "ligands": {"Et": "ethyl", "py": "pyridine"}, "about": "Each species is calculated as one uncharged molecule in vacuum, in its lowest form found, whatever its form in a real solid, liquid or vapour. Molecules are chosen to fill series, and some have never been made.", "series": ["Loss of L from GaEt3L as a neutral molecule, in the gas", "Loss of py from Ga(py)Z3 as a neutral molecule, in the gas"], "method": {"program": "The DFT code, in Gaussian basis sets, with all electrons and scalar relativity (X2C).", "structures": "Shapes, conformers and spins were searched with the learned potential OrbMol-v2. The lowest few of each spin were then relaxed in PBE0-D3(BJ), which also gave the harmonic vibrations. That used x2c-TZVPPall on C and H, and the energies' basis on other atoms.", "energies": "Single points on those structures, each with a search for lower electronic states, in x2c-TZVPPall (quadruple zeta from K on) with added diffuse functions, and with no counterpoise correction. Open shells are unrestricted, and so is a singlet where that lowers it. Each species has the spin that is lowest in ωB97M-V, which is the main method. ωB97M(2) is a double hybrid.", "CCSD(T)": "On restricted Hartree–Fock orbitals, in x2c-TZVPPall, plus MP2's change on going to x2c-QZVPPall with added diffuse functions. Hf to Hg instead have cc-pwCVTZ-PP and cc-pwCVQZ-PP, with core potentials. The valence is correlated, with any shells just under it, and the rest is frozen. It isn't extrapolated to a complete basis.", "thermal_terms": "An ideal gas at 1 bar, of rigid rotors with PBE0-D3(BJ)'s unscaled harmonic vibrations. The entropy of modes under about 100 cm⁻¹ is damped by Grimme's formula. Only one conformer counts, so entropies and free energies of floppy molecules are rough. All the methods share these terms, and the spin–orbit shift.", "charges_and_bond_orders": "Intrinsic charges and spin populations come from the DFT code's own form of intrinsic atomic orbitals, and bond orders are Wiberg–Mayer indices in similar orbitals.", "spin_orbit_coupling": "Only degenerate radicals' first-order lowering is counted, from their PBE0 orbitals, or for a free atom from the DFT code's built-in PBE atom."}, "check_against_measurements": "On 25 measured binding enthalpies of neutral ligands (mostly CO on transition metals, and amines and ethers on group 13), ωB97M-V is off by a mean of 13 kJ/mol (12%), and misses the marks that were set beforehand. Its changes between like molecules are 52% off, and 23 of the 27 clear ones have the right sign. The other methods' mean errors are PBE0-D3(BJ) 14% (a miss), r²SCAN-D4 17% (a miss), ωB97M(2) 27% (a miss), CCSD(T) 9.9% on 18. CCSD(T)'s leaves out 2 cases with a free Cu atom or opposed spins, withheld by a rule made after this check showed that such values can be far off.", "check_of_the_search": "Of 139 random reactions that were searched again, with 2.5 times the effort and other random starts, 0 of 263 species and 2 of 32 saddles came out over 4 kJ/mol lower. The largest fall in a barrier was 41 kJ/mol (13%). The reaction enthalpies moved by a mean of 0.1 kJ/mol (0.04%). That leaves out 1 whose repeat hadn't ended.", "products_less_reactants": {"enthalpy_at_298_K_kJ_per_mol": {"ωB97M-V": 80.2, "PBE0-D3(BJ)": 78.5, "r²SCAN-D4": 82.2, "ωB97M(2)": 84.0, "CCSD(T)": 85.1}, "agreement": "The 5 values agree on its sign. They span 7 kJ/mol, or 8% of ωB97M-V's.", "its_parts_kJ_per_mol": {"ωB97M-V electronic energy": 87.0, "spin–orbit shift": 0.0, "PBE0-D3(BJ) zero-point energy": -6.3, "heating to 298 K": -0.6}, "PBE0-D3(BJ)_entropy_at_298_K_J_per_mol_K": 164, "ωB97M-V_Gibbs_energy_at_1_bar_kJ_per_mol": {"298 K": 31, "500 K": -3, "700 K": -37}, "D3(BJ)_dispersion's_part_of_PBE0's_value_kJ_per_mol": 22.1}, "the_broken_bond_in_PBE0-D3(BJ)": {"ligand": "py", "distances_Å": {"Ga–N": 2.154}, "bond_order": 0.41, "relaxed_force_constant_N_per_m": 74, "ligand's_intrinsic_charge_e": 0.25, "ligand's_Bader_charge_e": 0.09, "electronic_energy_to_part_the_unrelaxed_fragments_kJ_per_mol": 106, "their_relaxation_afterwards_kJ_per_mol": {"the rest": -20, "the ligand": -1}}, "ceilings_on_the_rate": {"method": "A rough ceiling, as no path was searched: the equilibrium constant, times the rate at which the two products would rejoin if every collision of hard spheres 5 Å across did so, and at most kT/h. A barrier to rejoining, a change of spin or the need to line up makes the real rate lower, perhaps by powers of ten. It's the forward rate alone, in the high-pressure limit, so a small molecule at a reactor's pressure can be far slower, and a surface far faster. The rates aren't checked against measurements, and an error of 10 kJ/mol changes one 8-fold at 300 °C. The methods share their entropies, whose error can be tenfold too, and isn't in the spread.", "200 °C": {"log10_of_the_rate_per_s": {"ωB97M-V": 9.6, "PBE0-D3(BJ)": 9.8, "r²SCAN-D4": 9.3, "ωB97M(2)": 9.2, "CCSD(T)": 9.0}, "spread_across_methods_in_powers_of_ten": 0.7, "in_ωB97M-V": {"set_by": "the products' parting", "ΔH_kJ_per_mol": 78, "log10_of_the_prefactor_of_exp(−ΔH/RT)_per_s": 18.2}}, "300 °C": {"log10_of_the_rate_per_s": {"ωB97M-V": 11.1, "PBE0-D3(BJ)": 11.3, "r²SCAN-D4": 10.9, "ωB97M(2)": 10.8, "CCSD(T)": 10.7}, "spread_across_methods_in_powers_of_ten": 0.6, "in_ωB97M-V": {"set_by": "the products' parting", "ΔH_kJ_per_mol": 76, "log10_of_the_prefactor_of_exp(−ΔH/RT)_per_s": 18.1}}, "400 °C": {"log10_of_the_rate_per_s": {"ωB97M-V": 12.2, "PBE0-D3(BJ)": 12.3, "r²SCAN-D4": 12.0, "ωB97M(2)": 11.9, "CCSD(T)": 11.8}, "spread_across_methods_in_powers_of_ten": 0.5, "in_ωB97M-V": {"set_by": "the products' parting", "ΔH_kJ_per_mol": 75, "log10_of_the_prefactor_of_exp(−ΔH/RT)_per_s": 18.0}}}, "species": [{"species": "GaEt3(py)", "name": "triethyl(pyridine)gallium", "formula": "C11H20GaN", "spin": "singlet", "starts_relaxed": {"by the learned potential": 48, "by DFT, until clearly higher": 2}, "in_PBE0-D3(BJ)": {"bonds_to_the_centre": [{"ligand": "Et", "count": 3, "distances_Å": {"Ga–C": 1.992}, "bond_order": 0.83, "relaxed_force_constant_N_per_m": 206, "ligand's_intrinsic_charge_e": -0.33}, {"ligand": "py", "count": 1, "distances_Å": {"Ga–N": 2.154}, "bond_order": 0.41, "relaxed_force_constant_N_per_m": 74, "ligand's_intrinsic_charge_e": 0.25}], "angles_degrees": {"C–Ga–C": [117, 119], "C–Ga–N": [99, 101]}, "centre's_charge_e": {"intrinsic": 0.76, "Bader": 1.35}, "dipole_moment_D": 5.83, "highest_filled_level_eV": -6.07, "orbital_gap_eV": 4.24, "zero_point_energy_kJ_per_mol": 748.1, "entropy_at_298_K_J_per_mol_K": 560, "strongest_harmonic_infrared_bands_[cm⁻¹,km/mol]": [[646, 66], [718, 52], [3017, 258], [3075, 159], [3094, 150]], "atoms_Å": "Ga 0.000 0.000 0.000; C -1.920 -1.686 1.488; C -1.803 -0.344 0.775; H -1.681 -2.515 0.817; H -1.226 -1.756 2.332; H -2.923 -1.872 1.886; H -2.077 0.472 1.454; H -2.531 -0.292 -0.042; C 0.172 -1.683 -2.377; C 0.839 -1.498 -1.015; H 0.612 -2.499 -2.959; H -0.894 -1.904 -2.273; H 0.249 -0.778 -2.986; H 1.909 -1.303 -1.159; H 0.769 -2.431 -0.446; C 1.938 2.063 -0.862; C 0.454 1.848 -0.589; H 2.306 1.375 -1.629; H 2.542 1.886 0.033; H 2.167 3.078 -1.205; H -0.125 2.061 -1.494; H 0.098 2.568 0.156; C 2.150 -0.912 2.001; C 2.894 -0.944 3.167; C 2.589 -0.047 4.176; C 1.550 0.850 3.984; C 0.858 0.814 2.788; N 1.152 -0.050 1.819; H 2.345 -1.591 1.181; H 3.696 -1.662 3.274; H 3.152 -0.046 5.101; H 1.276 1.568 4.745; H 0.037 1.491 2.586"}}, {"species": "GaEt3", "name": "triethylgallium (TEGa)", "formula": "C6H15Ga", "spin": "singlet", "starts_relaxed": {"by the learned potential": 32, "by DFT, until clearly higher": 3}, "in_PBE0-D3(BJ)": {"bonds_to_the_centre": [{"ligand": "Et", "count": 3, "distances_Å": {"Ga–C": 1.974}, "bond_order": 0.86, "relaxed_force_constant_N_per_m": 217, "ligand's_intrinsic_charge_e": -0.29}], "angles_degrees": {"C–Ga–C": [120]}, "centre's_charge_e": {"intrinsic": 0.88, "Bader": 1.28}, "dipole_moment_D": 0.02, "highest_filled_level_eV": -6.82, "orbital_gap_eV": 6.27, "zero_point_energy_kJ_per_mol": 507.6, "entropy_at_298_K_J_per_mol_K": 442, "strongest_harmonic_infrared_bands_[cm⁻¹,km/mol]": [[552, 59], [561, 51], [3028, 222], [3091, 105], [3107, 108]], "atoms_Å": "Ga 0.000 0.000 0.000; C 2.707 -1.187 0.289; C 1.537 -1.037 -0.676; H 3.120 -0.216 0.574; H 2.404 -1.682 1.215; H 3.526 -1.773 -0.138; H 1.160 -2.021 -0.981; H 1.864 -0.566 -1.610; C -1.190 1.542 2.240; C 0.019 0.703 1.844; H -1.132 1.892 3.275; H -2.121 0.979 2.142; H -1.291 2.427 1.607; H 0.126 -0.157 2.516; H 0.945 1.273 1.975; C -1.428 -0.180 -2.598; C -1.562 0.319 -1.164; H -1.241 -1.256 -2.635; H -2.328 0.012 -3.190; H -0.595 0.302 -3.115; H -2.427 -0.145 -0.675; H -1.778 1.393 -1.146"}}, {"species": "pyridine", "name": "pyridine", "formula": "C5H5N", "smiles": "c1ccncc1", "spin": "singlet"}], "run_times": ["search over shapes, conformers and spins, with the learned potential OrbMol-v2, 3 runs (11 to 33 atoms): 12 to 263 s each on 4 vCPUs (AMD EPYC, Intel Xeon).", "PBE0-D3(BJ) relaxations and vibrations, in the DFT code (33 atoms): 341 s on 16 vCPUs (AMD EPYC).", "single points in four functionals, with PBE0's charges and bond orders, in the DFT code (33 atoms): 158 s on 16 vCPUs (AMD EPYC).", "PBE0-D3(BJ) relaxations and vibrations, in the DFT code (22 atoms): 119 s on 8 vCPUs (AMD EPYC).", "single points in four functionals, with PBE0's charges and bond orders, in the DFT code (22 atoms): 74 s on 8 vCPUs (AMD EPYC).", "PBE0-D3(BJ) relaxations and vibrations, in the DFT code (11 atoms): 23 s on 4 vCPUs (AMD EPYC).", "single points in four functionals, with PBE0's charges and bond orders, in the DFT code (11 atoms): 44 s on 4 vCPUs (AMD EPYC).", "CCSD(T) in a triple-zeta basis, and MP2 in a quadruple-zeta one, in the DFT code (33 atoms): 56 s on one H100.", "CCSD(T) in a triple-zeta basis, and MP2 in a quadruple-zeta one, in the DFT code (22 atoms): 157 s on 32 vCPUs (AMD EPYC).", "CCSD(T) in a triple-zeta basis, and MP2 in a quadruple-zeta one, in the DFT code (11 atoms): 17 s on 16 vCPUs (AMD EPYC).", "PBE0-D3(BJ) single points of the two unrelaxed fragments, in the DFT code (22 atoms): 13 s on 8 vCPUs (AMD EPYC)."]}